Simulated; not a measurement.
{"formula": "Sr8MgAl2", "space_group": "Immm", "property": "relaxed structure and formation energy", "method": {"name": "r²SCAN", "program": "dft", "known_error": "On alloys and other crystals with few anions or none in our tests, it missed measured formation enthalpies by 0.05 eV per atom and volumes by 1.5% on average. Its competing phases and elements may have used any of our builds. Put on one zero, their energies agreed within 0.13 meV per atom in nine of ten, but about one magnetic run in fifty ended in another state."}, "notes": ["A learned potential took the relaxation's first steps, and DFT finished it. No distortion of lower symmetry was looked for, except any that an order of spins or orbitals brings, so the crystal may be unstable against one.", "The states at the Fermi level are averaged over about 0.1 eV.", "A label such as Sr1 counts that element's sites, in the structure's order.", "Our list of phases has no other structure of this formula, so none was compared."], "structure": {"cell": {"a": 5.69, "b": 9.721, "c": 16.257}, "sites": [["Sr", "4g", 0, 0.3243, 0], ["Sr", "4i", 0, 0, 0.1399], ["Sr", "8l", 0, 0.2087, 0.3387], ["Mg", "2b", 0, 0.5, 0.5], ["Al", "4j", 0.5, 0, 0.3033]], "relaxed_in": "r²SCAN", "before_relaxation": {"source": "a calculated one from the Alexandria database", "space_group": "Immm", "cell": {"a": 5.673, "b": 9.694, "c": 16.348}, "sites": [["Sr", "4g", 0, 0.3221, 0], ["Sr", "4i", 0, 0, 0.1397], ["Sr", "8l", 0, 0.2093, 0.3377], ["Mg", "2b", 0, 0.5, 0.5], ["Al", "4j", 0.5, 0, 0.3059]]}}, "values": {"formation_energy_eV_per_atom": null, "energy_above_hull_meV_per_atom": null, "cohesive_energy_eV_per_atom": 2.13, "band_gap_eV": 0.0, "states_at_fermi_level_per_eV_per_atom": 0.43, "unenhanced_sommerfeld_coefficient_mJ_per_K2_per_mol_of_atoms": 1.02, "density_g_per_cm3": 2.88, "volume_Å3_per_atom": 40.87, "magnetic_order": "antiferromagnetic", "kind_of_order_is_decided_in_this_method": true, "net_moment_μB_per_formula_unit": 0.0, "dimensions_of_bonding": 3, "is_polar": false, "nearest_neighbours_Å": {"Sr–Sr": 3.42, "Sr–Al": 3.54, "Sr–Mg": 3.64}, "neighbours": {"Sr1": "7 Sr (1 at 3.42, 4 at 3.88 and 2 at 3.89 Å), 2 Al at 3.63 Å and 2 Mg at 4.25 Å", "Sr2": "2 Mg at 3.64 Å, 8 Sr (2 at 3.82, 2 at 3.89 and 4 at 4.03 Å) and 2 Al at 3.89 Å", "Sr3": "3 Al (2 at 3.54 and 1 at 3.65 Å), 8 Sr at 3.82 to 4.13 Å and 1 Mg at 3.86 Å", "Mg": "12 Sr (4 at 3.64, 4 at 3.86 and 4 at 4.25 Å) [cuboctahedron]", "Al": "10 Sr at 3.54 to 3.89 Å"}, "lowest_mixture_of_other_formulas": [{"formula": "Sr", "share_of_atoms": 0.474}, {"formula": "Sr8Al7", "space_group": "P2_13", "share_of_atoms": 0.39, "formation_energy_eV_per_atom": -0.244, "structure_is_from": "the Materials Project"}, {"formula": "SrMg2", "space_group": "P6_3/mmc", "share_of_atoms": 0.136, "formation_energy_eV_per_atom": null, "structure_is_from": "the Materials Project"}], "energy_above_that_mixture_meV_per_atom": null}, "notes_on_the_results": {"notes": ["The hull is built from a list of measured and predicted phases of these elements, in the same method. Most of those were relaxed by a learned potential and then loosely by DFT, which in a few left the potential's cell as it was. Unlike the crystal, the competing phases and elements weren't searched for opposed orders of spins that no one atom holds, which could lower some of them.", "The formation energy is relative to fcc Sr (ferromagnetic in r²SCAN, unlike the real metal; the moments lower that metal by about 8 meV per Sr atom), hcp Mg and fcc Al. The magnetic state that is counted for Sr may not be the lowest in this method, and a lower one would raise the formation energy.", "Each spin is spread over several atoms or lies between them. The spin density's absolute value adds up to 1.96 μB per formula unit, and the moments within atomic spheres, without their signs, to 0.47. The state that counts as parallel spins has a net moment of 0.74 μB per formula unit, though part of that state's own spin density is opposed, so that its absolute value adds up to 1.33. DFT often gives a metal weak moments that the real one lacks, so this one's may not be real."]}, "run_times": {"relaxation_and_ground_state": ["The learned potential PET-MAD, first guess at the structure, which DFT may not use (11 atoms): 12 s on 4 vCPUs (AMD EPYC).", "r²SCAN single point, 7 runs (11 atoms): from 6 s (80 k-points, light settings) to 49 s (80 k-points, spin-polarised, light settings) on 4 vCPUs, summing to 3.6 min.", "r²SCAN single point, 3 runs (spin-polarised, light settings): from 19 s to 38 s (both of those: 11 atoms, 80 k-points) on 16 vCPUs, summing to 92 s.", "r²SCAN relaxation, 3 runs (11 atoms): from 23 s (225 k-points, 4 steps) to 2.7 min (96 k-points, spin-polarised, 6 steps) on 16 vCPUs (Intel Xeon), summing to 4.0 min.", "r²SCAN single point, 17 runs (spin-polarised): from 19 s (11 atoms, 64 k-points, light settings) to 14 min (22 atoms, 240 k-points) on 4 vCPUs (Intel Xeon), summing to 57 min.", "r²SCAN single point, 2 runs (22 atoms, 162 k-points, spin-polarised): 65 to 91 s each on 16 vCPUs (Intel Xeon).", "r²SCAN relaxation (22 atoms, 120 k-points, spin-polarised, 5 steps): 7.2 min on 16 vCPUs (Intel Xeon).", "r²SCAN single point with band energies (22 atoms, 120 k-points, bands at 84 k-points, spin-polarised): 2.8 min on 16 vCPUs (Intel Xeon).", "Together these used 8.9 vCPU-hours."]}}